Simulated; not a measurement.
{"formula": "CaCu2GeS4", "space_group": "I-42m", "property": "dielectric response", "method": {"name": "r²SCAN perturbation theory, at 0 K", "program": "dft", "known_error": "In our tests against measurements, in r²SCAN, electronic permittivities over 5, in transition metals' compounds, were typically 16% too high (12 crystals), and static ones under 20 in those compounds were 13% off (10, mostly measured at room temperature)."}, "notes": ["Our six compounds of Cu had electronic permittivities 15 to 38% too high.", "The indices and the reflectance, at normal incidence, hold well below the gap and above the vibrations, and the polarisability is by Clausius and Mossotti's relation. A single permittivity is a mean over directions, and the single index and the reflectance follow from the mean electronic permittivity. The principal indices are listed lowest first, and the birefringence is their spread.", "Tensors have x along a and y in the plane of a and b, and a Born tensor is that of the atom at its site's listed position, with a row for each direction of the field.", "The listed frequencies are harmonic, at Γ and transverse, with each degenerate set given once. Stability away from Γ wasn't calculated.", "The static permittivity is for a cell that keeps its shape, so it leaves out any part from a piezoelectric strain.", "The remaining notes are on the crystal's structure and ground state.", "r²SCAN puts Cu's and Ag's filled d levels too high, so such a compound's gap is typically 0.6 to 1.1 eV too narrow, and can close."], "caution": "Some of these results are doubtful; see the notes after them.", "structure": {"cell": {"a": 5.884, "c": 9.432}, "sites": [["Ca", "2a", 0, 0, 0], ["Cu", "4d", 0, 0.5, 0.25], ["Ge", "2b", 0, 0, 0.5], ["S", "8i", 0.2134, 0.2134, 0.3579]], "relaxed_in": "r²SCAN", "starting_structure": "a calculated one from the Alexandria database"}, "values": {"static_permittivity": 9.88, "electronic_permittivity": 6.71, "ionic_permittivity": 3.17, "refractive_index": 2.59, "principal_refractive_indices": [2.557, 2.607, 2.607], "birefringence": 0.051, "reflectance_below_the_gap": 0.196, "electronic_polarisability_Å3_per_formula_unit": 25.6, "static_permittivity_tensor": [[9.62, 0, 0], [0, 9.62, 0], [0, 0, 10.4]], "electronic_permittivity_tensor": [[6.8, 0, 0], [0, 6.8, 0], [0, 0, 6.54]], "born_charges_e": [{"site": "Ca", "mean": 2.56, "tensor": [[2.66, 0, 0], [0, 2.66, 0], [0, 0, 2.34]]}, {"site": "Cu", "mean": 0.7, "tensor": [[0.85, -0.2, 0], [0.2, 0.85, 0], [0, 0, 0.4]]}, {"site": "Ge", "mean": 2.93, "tensor": [[2.61, 0, 0], [0, 2.61, 0], [0, 0, 3.56]]}, {"site": "S", "mean": -1.72, "tensor": [[-1.74, -0.47, 0.03], [-0.47, -1.74, 0.03], [0.33, 0.33, -1.68]]}], "infrared_active_frequencies_cm-1": [65, 90, 102, 136, 173, 244, 256, 265, 392, 393], "permittivity_that_each_adds": [0.07, 0.38, 0.0, 0.18, 0.09, 1.21, 0.15, 0.58, 0.37, 0.15], "other_optical_frequencies_cm-1": [72, 241, 262, 263, 363], "highest_polar_longitudinal_frequency_cm-1": 411}, "ground_state": {"method": "r²SCAN", "program": "dft", "energy_above_hull_meV_per_atom": 65, "magnetic_order": "none"}, "notes_on_the_results": {"notes": ["The k-mesh may be coarse for the vibrations. It wasn't refined further, since a small error in their forces would change the static permittivity by under 4%.", "Of the 3.17 that the ions add to the mean permittivity, 1.21 comes from the vibration at 244 cm⁻¹ (kinetic energy 72% S and 13% Cu), 0.58 from that at 265 cm⁻¹ (59% S, 26% Ge and 15% Ca) and 0.38 from that at 90 cm⁻¹ (70% Ca and 13% Cu). The polar vibrations' mean frequency, weighted by what each adds and taken over inverse squares, is 182 cm⁻¹. That leaves out those under 90 cm⁻¹, which together add only 0.07.", "The lowest optical vibration's kinetic energy is 38% Cu, 33% S and 26% Ca, and the highest one's 75% S and 23% Ge."]}, "run_times": {"this_property": ["r²SCAN DFPT Γ-point phonons, permittivity and Born charges with their ground state (8 atoms, 5×5×5 k-mesh, further k-points of its own for the field's response): 14 s on 16 vCPUs (AMD EPYC)."]}}